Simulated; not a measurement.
{"formula": "Zr6GaC4", "space_group": "Cmcm", "property": "orbital make-up of the electronic states", "method": {"name": "r²SCAN, with Löwdin's projections of the states", "program": "our DFT code", "known_error": "In our tests on 61 crystals, our DFT code and VASP agreed within 0.05 eV on a centre and 1 point on a share nine times in ten, but another choice of orbitals often changes a share by 10 to 60% of itself, and typically moves a centre by 0.1 eV, or by 0.3 for an early metal's d and 0.7 for a metal's p."}, "notes": ["Our DFT code projects the states on free atoms' orbitals, made orthogonal by Löwdin's method, and our own script averages over energy, so counts and shares are approximate.", "A shell's centre is the mean energy of the middle 80% of its filled states, over all its element's atoms, and its marks are the means around their 10% and 90% points. Its count includes its share of the bonds, so a formally empty shell has one too.", "Energies are from the Fermi level, and states are counted down to −17 eV. A shell may have gaps between its marks, so its centre is a mean and needn't be a level. Weight in a distant band can pull a mark far out, and the centre too.", "Densities of states are of both spins, and are converged to about 5%, except beside narrow peaks and in dips. Those at the Fermi level are averaged over about 0.1 eV, so beside a steep edge they take in its tail.", "The rest of the states lies in shells that aren't named, such as most elements' outer s, or in no orbital, as between the atoms. Most metals' empty p shells aren't projected on, so their neighbours' counts and shares take in part of that weight."], "caution": "The crystal's structure or ground state is in some doubt; see the notes after the results.", "values": {"filled_shells": {"Zr 4d": {"electrons_per_atom": 2.8, "centre_eV": null, "lower_mark_eV": null, "upper_mark_eV": -0.6}, "Ga 4s": {"electrons_per_atom": 1.2, "centre_eV": -6.5, "lower_mark_eV": -7.3, "upper_mark_eV": -3.8}, "Ga 4p": {"electrons_per_atom": 2.5, "centre_eV": -1.87, "lower_mark_eV": -4.3, "upper_mark_eV": -0.8}, "C 2p": {"electrons_per_atom": 3.3, "centre_eV": -2.84, "lower_mark_eV": -4.3, "upper_mark_eV": -1.7}}, "states_at_the_fermi_level_per_eV_per_atom": 0.31, "mean_states_per_eV_per_atom_in_ranges_from_the_fermi_level": {"−1.5 to 0 eV": 0.43, "−0.3 to 0 eV": 0.33, "0 to 0.3 eV": 0.32, "0 to 1.5 eV": 0.33}, "shares_at_the_fermi_level_percent": {"Zr 4d": 79, "C 2p": 9, "Ga 4p": 5, "the rest": 6}, "states_at_the_fermi_level_per_eV_per_atom_of_its_element": {"Zr 4d": 0.45, "Ga 4s": 0.012, "Ga 4p": 0.18, "C 2p": 0.08}}, "structure": {"cell": {"a": 3.387, "b": 11.233, "c": 17.623}, "sites": [["Zr", "4a", 0, 0, 0], ["Zr", "4c", 0, 0.149, 0.25], ["Zr", "8f", 0, 0.2747, 0.578], ["Zr", "8f", 0, 0.4622, 0.1499], ["Ga", "4c", 0, 0.8391, 0.25], ["C", "8f", 0, 0.0892, 0.1226], ["C", "8f", 0, 0.3613, 0.0401]], "relaxed_in": "r²SCAN", "starting_structure": "a calculated one from the Alexandria database"}, "ground_state": {"method": "r²SCAN", "program": "our DFT code", "energy_above_hull_meV_per_atom": 0, "magnetic_order": "ferromagnetic", "kind_of_order_is_decided_in_this_method": false}, "notes_on_the_results": {"notes": ["Part of Zr 4d lies far down, among the s bands, which pull its lower mark down to −7.7 eV, and can pull its centre too, which comes out at −2.63 eV, so neither is given as a value.", "Within 1.5 eV of the Fermi level the density of states, per eV and atom and averaged over about 0.1 eV, is highest (0.73) at −1.30 eV. Within 1.5 eV of the Fermi level it is lowest (0.22) at +0.55 eV.", "The remaining notes are on the crystal's structure and ground state.", "The magnetic order is undecided, since no order with opposed spins was tried. DFT often gives a metal weak moments that the real one lacks, so this one's may not be real."]}, "run_times": {"this_property": ["Our DFT code, r²SCAN single point with density of states (22 atoms, 363 k-points, 1,600-point k-mesh for the density of states, spin-polarised): 4.2 min on 16 vCPUs (AMD EPYC)."]}}